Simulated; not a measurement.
{"formula": "Nb3Rh2Ir3", "space_group": "Pmmm", "property": "Mössbauer parameters", "of": {"nucleus": "193Ir"}, "method": {"name": "r²SCAN", "program": "dft", "known_error": "These runs use's own PAW data, which differ from the ground state's."}, "notes": ["Spin–orbit coupling is left out, which can move the gradients at and beside Ir. In our tests it moved some heavy elements' by next to nothing, and Bi's in Bi₂Se₃ by over half."], "caution": "Some of these results are doubtful; see the notes after them.", "structure": {"cell": {"a": 3.879, "b": 3.908, "c": 8.057}, "sites": [["Nb", "1a", 0, 0, 0], ["Nb", "2r", 0, 0.5, 0.2637], ["Rh", "2s", 0.5, 0, 0.2561], ["Ir", "1c", 0, 0, 0.5], ["Ir", "1f", 0.5, 0.5, 0], ["Ir", "1h", 0.5, 0.5, 0.5]], "relaxed_in": "r²SCAN", "starting_structure": "a calculated one from the Alexandria database"}, "values": {"sites": {"Ir1": {"isomer_shift_mm_per_s": 0.84, "quadrupole_splitting_mm_per_s": -0.29, "Vzz_1e21_V_per_m2": -1.8, "asymmetry": 0.58, "Vzz_axis": "along b"}, "Ir2": {"isomer_shift_mm_per_s": 1.24, "quadrupole_splitting_mm_per_s": 0.55, "Vzz_1e21_V_per_m2": 3.44, "asymmetry": 0.49, "Vzz_axis": "along b"}, "Ir3": {"isomer_shift_mm_per_s": 0.87, "quadrupole_splitting_mm_per_s": -0.45, "Vzz_1e21_V_per_m2": -2.66, "asymmetry": 0.76, "Vzz_axis": "along b"}}, "mean_isomer_shift_mm_per_s": 0.98}, "ground_state": {"method": "r²SCAN", "program": "dft", "energy_above_hull_meV_per_atom": 33, "magnetic_order": "none"}, "notes_on_the_results": {"notes": ["The parameters are for atoms at rest. Velocities are for the γ ray of 73 keV. The splitting has the sign of eQVzz, for the ground level's tabulated quadrupole moment Q of +751 mb (Stone, IAEA, INDC(NDS)-0833, 2021). A site's number counts its element's sites in the structure's order.", "At Ir1, a coarser mesh of k-points changes the quadrupole splitting by 0.03 mm/s.", "By Löwdin's projections in the DFT code, Ir1's d orbitals hold 7.89 electrons, and dxy + dx²−y² − (dxz + dyz)/2 − dz² is +0.07, with z along the axis of Vzz; Ir2's d orbitals hold 7.88 electrons, and dxy + dx²−y² − (dxz + dyz)/2 − dz² is 0.00, with z along the axis of Vzz; Ir3's d orbitals hold 7.92 electrons, and dxy + dx²−y² − (dxz + dyz)/2 − dz² is +0.04, with z along the axis of Vzz. These counts move charge from anions to cations, so they compare only between sites with like neighbours, and to about 0.03 electron. A positive imbalance makes Vzz more positive, but uneven p orbitals, which aren't counted, often outweigh it.", "The isomer shift is against Ir metal, from the density at the nucleus by a straight line that is fitted to the measured shifts of 7 sites. So few sites make the known error itself unsure, and five of them are complex ions, which we calculated in salts of our own choice."]}, "run_times": {"this_property": ["r²SCAN single point with electric field gradients (8 atoms, 3,150 k-points): 3.4 min on 4 vCPUs (Intel Xeon).", "r²SCAN single point with electric field gradients on a coarser k-mesh as a check (8 atoms, 1,408 k-points): 88 s on 4 vCPUs (Intel Xeon).", "r²SCAN single point (8 atoms, 726 k-points): 43 s on 4 vCPUs (AMD EPYC).", "Together these used 22 vCPU-minutes."]}}